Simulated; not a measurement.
{"formula": "BaZnF6", "space_group": "R-3m", "property": "refractive index and optical absorption", "method": {"name": "r²SCAN by independent particles, moved to HSE06's gap, without excitons, local fields, phonons or spin–orbit coupling", "program": "dft", "known_error": "We have no test on magnets, and in our tests on 54 other crystals with direct gaps over 1.2 eV, it missed the refractive index measured below the gap by 3% on average."}, "notes": ["The onsets share the error of HSE06's gap. We have no test on such magnets, and in our tests on 44 magnetic insulators of 3d metals HSE06 missed the measured gap by 0.7 eV on average.", "The remaining notes are on the crystal's structure and ground state.", "r²SCAN can choose the wrong magnetic order, or give one to a crystal that really has none."], "caution": "Some of these results are doubtful; see the notes after them.", "structure": {"cell": {"a": 7.424, "c": 7.057}, "sites": [["Ba", "3a", 0, 0, 0], ["Zn", "3b", 0, 0, 0.5], ["F", "18h", 0.1156, 0.8844, 0.6612]], "relaxed_in": "r²SCAN", "starting_structure": "a calculated one from the Alexandria database"}, "values": {"refractive_index_at_long_wavelengths": 2.1, "electronic_permittivity": 4.39, "refractive_index_at_589_nm": 2.87, "refractive_index_at_589_nm_by_polarisation": {"across c": 2.76, "along c": 3.08}, "birefringence_at_long_wavelengths": 0.111, "birefringence_at_589_nm": 0.328, "abbe_number": null, "onset_of_direct_absorption_at_1_per_μm_eV": 2.01, "onset_above_band_gap_eV": 0.15, "onset_of_direct_absorption_at_10_per_μm_eV": 2.25, "direct_absorption_at_589_nm_per_μm": 2.4, "efficiency_of_an_ideal_solar_cell_0.5_μm_thick_by_direct_absorption_percent": 20.6}, "ground_state": {"method": "r²SCAN", "program": "dft", "energy_above_hull_meV_per_atom": 75, "magnetic_order": "antiferromagnetic"}, "notes_on_the_results": {"notes": ["Every transition is moved up by 1.40 eV, which makes the least direct gap 1.93 eV, as in HSE06. The band gap in HSE06 is 1.86 eV, and without phonons nothing is absorbed between the two.", "The transition across r²SCAN's least direct gap is forbidden or nearly so: its Kane energy 2|p|²/m is under 0.01 eV. The first transition at that point whose mean Kane energy is 1 eV or more lies 2.37 eV higher.", "Some polarisation reaches 1 per μm at 1.99 eV, and at 2.15 eV all of them do, a spread of 0.15 eV. By axis, it is first reached at 1.99 eV across c and 2.15 eV along c.", "Up to 9 eV, the mean ε₂, smoothed by 0.1 eV, has peaks of 9.1 at 2.6 eV and 8.2 at 4.4 eV.", "Light of 589 nm lies above the direct gap, so the index there is the real part of a complex one, which we haven't tested and which can change fast with the wavelength. The mean index rises by 0.6633 from 656 to 486 nm, for an Abbe number of 2.8, which doesn't count, since the crystal absorbs at or near those wavelengths.", "Sunlight (AM1.5G) offers 18.1 mA/cm² above the band gap of 1.86 eV, of which a film 500 nm thick on a mirror, with no reflection at its front, absorbs 14.4 by direct transitions. With only the radiative loss of a perfect absorber with that gap, a film's efficiency would be 20.6%. That is as uncertain as the absorption near the edge.", "The shift exceeds the gap that it corrects, so the strength of the absorption near the edge is uncertain. Where that absorption is strong, the index is uncertain too, even at long wavelengths. In a magnet one shift for all transitions is crude, and those within an ion's own shell, which colour many such crystals, are missing.", "The remaining notes are on the crystal's structure and ground state.", "The crystal's relaxation began in space group C2/m with 8 atoms in the primitive cell, and ended within 0.03 Å of the higher symmetry of space group R-3m.", "In r²SCAN, a gap as narrow as this crystal's is often half the real one, or less."]}, "run_times": {"this_property": ["HSE06 single point with band energies (32 atoms, 25 k-points, bands at 4 k-points, spin-polarised): 96 s on 16 vCPUs (AMD EPYC).", "r²SCAN single point with independent-particle optics, 2 runs (32 atoms, 96 k-points, spin-polarised): 46 s (1 k-point for the optics, 61 empty bands) and 29 min (116 empty bands, k·p interpolation between the k-points) on 16 vCPUs (AMD EPYC).", "Together these used 8.4 vCPU-hours."]}}